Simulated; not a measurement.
{"formula": "Cs3NaOs2O9", "space_group": "P6_3/mmc", "property": "relaxed structure and formation energy", "method": {"name": "r²SCAN", "program": "dft", "known_error": "On oxides and halides in our tests, it missed measured formation enthalpies by 0.07 eV per atom and volumes by 1% on average. Its competing phases and elements may have used any of our builds. Put on one zero, their energies agreed within 0.13 meV per atom in nine of ten, but about one magnetic run in fifty ended in another state."}, "notes": ["A learned potential took the relaxation's first steps, and DFT finished it. No distortion of lower symmetry was looked for, except any that an order of spins or orbitals brings, so the crystal may be unstable against one.", "The values with spin–orbit coupling rest on a further run, with no atom moved and the spins started along c. All the others leave it out.", "The hull is built from a list of measured and predicted phases of these elements, in the same method. Most of those were relaxed by a learned potential and then loosely by DFT, which in a few left the potential's cell as it was.", "In our tests the cohesive energies of 22 transition metals missed by 0.4 eV per atom on average, and a compound carries its elements' errors in proportion.", "A label such as Cs1 counts that element's sites, in the structure's order.", "The formation energy is relative to bcc Cs, bcc Na, hcp Os and O₂ molecules.", "Our list of phases has no other structure of this formula, so none was compared.", "Its gap is called direct or indirect in the zone of the magnetic cell, which is twice as large as the crystal's primitive cell and folds its bands.", "Its band edges weren't searched for again with spin–orbit coupling, so its gap with that may be too wide. Its two gaps alone don't show whether spin–orbit coupling has inverted the bands.", "The magnetic orders were compared without spin–orbit coupling, which is strong on Os, and can change which is lowest.", "r²SCAN can choose the wrong magnetic order, or give one to a crystal that really has none."], "caution": "Some of these results are doubtful; see the notes after them.", "structure": {"cell": {"a": 6.352, "c": 14.644}, "sites": [["Cs", "2b", 0, 0, 0.25], ["Cs", "4f", "1/3", "2/3", 0.1018], ["Na", "2a", 0, 0, 0], ["Os", "4f", "1/3", "2/3", 0.652], ["O", "6h", 0.5397, 0.0794, 0.25], ["O", "12k", 0.1908, 0.3816, 0.5925]], "relaxed_in": "r²SCAN", "before_relaxation": {"source": "a guess, made by putting other elements into another crystal's structure, and relaxing or resizing it with learned potentials", "space_group": "P6_3/mmc", "cell": {"a": 6.36, "c": 14.578}, "sites": [["Cs", "2b", 0, 0, 0.25], ["Cs", "4f", "1/3", "2/3", 0.103], ["Na", "2a", 0, 0, 0], ["Os", "4f", "1/3", "2/3", 0.6512], ["O", "6h", 0.5409, 0.0818, 0.25], ["O", "12k", 0.1901, 0.3802, 0.5928]]}}, "values": {"formation_energy_eV_per_atom": -1.547, "energy_above_hull_meV_per_atom": 0, "cohesive_energy_eV_per_atom": 4.54, "band_gap_eV": 0.24, "gap_is_direct": true, "least_direct_gap_eV": 0.24, "density_g_per_cm3": 6.14, "volume_Å3_per_atom": 17.06, "magnetic_order": "antiferromagnetic", "kind_of_order_is_decided_in_this_method": true, "net_moment_μB_per_formula_unit": 0.0, "formation_energy_with_spin_orbit_eV_per_atom": -1.547, "band_gap_with_spin_orbit_eV": 0.17, "dimensions_of_bonding": 3, "is_polar": false, "nearest_neighbours_Å": {"Os–O": 1.79, "Na–O": 2.5, "Cs–O": 3.12}, "neighbours": {"Cs1": "12 O (6 at 3.12 and 6 at 3.21 Å) [distorted CsO₁₂ anticuboctahedron]", "Cs2": "12 O (3 at 3.14, 6 at 3.19 and 3 at 3.25 Å) [distorted CsO₁₂ cuboctahedron]", "Na": "6 O at 2.50 Å [NaO₆ octahedron, angles 87 to 93°]", "Os": "6 O (3 at 1.79 and 3 at 2.00 Å) [OsO₆ octahedron, uneven bonds, angles 74 to 98°]", "O1": "2 Os at 2.00 Å (92° apart) and 4 Cs (2 at 3.14 and 2 at 3.21 Å)", "O2": "1 Os at 1.79 Å, 1 Na at 2.50 Å and 4 Cs (1 at 3.12, 2 at 3.19 and 1 at 3.25 Å)"}, "shortest_distances_of_other_pairs_Å": {"Os–Os": 2.87, "Cs–Na": 3.66, "Cs–Os": 3.72}, "lowest_mixture_of_other_formulas": [{"formula": "Cs2OsO5", "space_group": "P6_3/m", "share_of_atoms": 0.533, "formation_energy_eV_per_atom": -1.513, "structure_is_by_analogy": true}, {"formula": "Cs2OsO4", "space_group": "Pnma", "share_of_atoms": 0.233, "formation_energy_eV_per_atom": -1.543, "structure_is_from": "our own calculations"}, {"formula": "Na2OsO4", "space_group": "Pba2", "share_of_atoms": 0.233, "formation_energy_eV_per_atom": -1.529, "structure_is_by_analogy": true}], "energy_above_that_mixture_meV_per_atom": -23}, "notes_on_the_results": {"notes": ["Through its 6 O, Na shares corners with 6 Os. Through its 6 O, Os shares a face with 1 Os, and corners with 3 Na. That count leaves out Cs.", "The relaxed crystal is itself among the listed phases, one built by analogy with a form of K₃NaOs₂O₉.", "Without a U, the gap in r²SCAN of a compound with moments on an open d shell can be several times too narrow."]}, "run_times": {"relaxation_and_ground_state": ["The learned potential PET-MAD, first guess at the structure, which DFT may not use (30 atoms): 16 s on 4 vCPUs (AMD EPYC).", "r²SCAN single point, 4 runs (30 atoms, 32 k-points): from 21 s (light settings) to 64 s (spin-polarised) on 4 vCPUs (Intel Xeon), summing to 2.7 min.", "r²SCAN single point, 6 runs (spin-polarised): from 22 s (60 atoms, 16 k-points, light settings) to 48 s (60 atoms, 54 k-points) on 16 vCPUs (Intel Xeon), summing to 3.3 min.", "r²SCAN relaxation (30 atoms, 108 k-points, spin-polarised, 6 steps): 59 s on 16 vCPUs (Intel Xeon).", "r²SCAN single point, 3 runs (30 atoms, 32 k-points, spin-polarised, light settings): 57 s to 6.5 min each on 4 vCPUs (Intel Xeon), summing to 9.2 min.", "r²SCAN single point (60 atoms, 16 k-points, spin-polarised, light settings): 5.3 min on 16 vCPUs (Intel Xeon).", "r²SCAN single point with band energies, 3 runs (60 atoms, spin-polarised): from 26 s (12 k-points, bands at 12 k-points) to 1.9 min (54 k-points, bands at 13 k-points) on 16 vCPUs (Intel Xeon), summing to 4.1 min.", "r²SCAN+SOC single point with band energies (60 atoms, 12 k-points, bands at 12 k-points): 2.2 min on 16 vCPUs (Intel Xeon).", "Together these used 5.0 vCPU-hours."]}}